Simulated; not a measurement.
{"formula": "BiGa2RuO8", "space_group": "Cmmm", "property": "band gap and magnetic moments under pressure", "method": {"name": "r²SCAN, from cells of slightly less and more volume with the shape and atoms relaxed, at 0 K", "program": "dft", "known_error": "In our tests of r²SCAN on nine mostly stiff crystals without moments, the gap's dE/d ln V was on average 1.0 eV from the measured one and its dE/dP 7 meV per GPa, though a soft crystal's error per GPa can be many times that, and those tests say nothing of a magnet's slopes."}, "notes": ["The slopes leave out spin–orbit coupling, which can change them.", "The remaining notes are on the crystal's structure and ground state.", "The magnetic orders were compared without spin–orbit coupling, which is strong on Ru, and can change which is lowest.", "r²SCAN can choose the wrong magnetic order, or give one to a crystal that really has none."], "caution": "Some of these results are doubtful; see the notes after them.", "values": {"gap_slope_with_pressure_meV_per_GPa": 0.5, "gap_slope_with_log_volume_eV": -0.1, "least_direct_gap_slope_with_log_volume_eV": -0.56, "log_moment_slope_with_log_volume": 1.14, "hydrostatic_bulk_modulus_GPa": 200}, "structure": {"cell": {"a": 6.454, "b": 6.513, "c": 6.286}, "sites": [["Bi", "2a", 0, 0, 0], ["Ga", "4l", 0, 0.5, 0.2533], ["Ru", "2d", 0, 0, 0.5], ["O", "4g", 0.3192, 0, 0], ["O", "4h", 0.2939, 0, 0.5], ["O", "8n", 0, 0.2005, 0.2694]], "relaxed_in": "r²SCAN", "starting_structure": "a calculated one from the Alexandria database"}, "ground_state": {"method": "r²SCAN", "program": "dft", "energy_above_hull_meV_per_atom": 61, "band_gap_eV": 0.37, "band_gap_with_spin_orbit_eV": 0.37, "magnetic_order": "antiferromagnetic"}, "notes_on_the_results": {"notes": ["With 1% less and more volume (steps of 0.01 in ln V), and the shape and atoms relaxed, in the same magnetic order, the pressure changes by +2.05 and −1.94 GPa, which is a bulk modulus of 200 GPa. Each 1% of volume changes a by 0.36%, b by 0.45% and c by 0.19%.", "The r²SCAN gap changes by +1 meV when squeezed and by −1 meV when stretched, so dE/d ln V is −0.10 eV and dE/dP is 0.5 meV per GPa.", "The least direct gap changes by +5 meV when squeezed and by −6 meV when stretched, so its dE/d ln V is −0.56 eV and its dE/dP is 2.8 meV per GPa.", "The integral of the spin density's size, which is 0.10 μB per atom, changes by −1.10% when squeezed and by +1.18% when stretched, so d ln m/d ln V is 1.14.", "A slope of under 1 eV in the volume is within the method's error, so even its sign is unsure.", "The remaining notes are on the crystal's structure and ground state.", "Without a U, the gap in r²SCAN of a compound with moments on an open d shell can be several times too narrow."]}, "run_times": {"this_property": ["r²SCAN relaxation in a fixed cell, 6 runs (24 atoms, 128 k-points, spin-polarised): from 17 s (2 steps) to 28 s (4 steps) on 16 vCPUs, summing to 2.4 min.", "r²SCAN single point with band energies, 3 runs (24 atoms, 128 k-points, bands at 48 k-points, spin-polarised): 21 to 52 s each on 16 vCPUs, summing to 1.7 min.", "Together these used 66 vCPU-minutes."]}}